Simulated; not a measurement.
{"material": "amorphous As₃₁Sb₂₆S₂₅Se₁₈", "family": "infrared chalcogenide glasses", "design": {"base": "S", "second": "As", "second_percent": 31, "third": "Se", "third_percent": 18, "fourth": "Sb", "fourth_percent": 26}, "nominal_atomic_percent": {"As": 31.0, "S": 25.0, "Sb": 26.0, "Se": 18.0}, "method": "One cell of this glass, which learned potentials quenched from the melt and DFT then relaxed. One cell's values scatter about the glass's. The melts were cooled under a load, which was chosen to bring six trial glasses near their measured densities. So fast a quench leaves more disorder than a real glass has, and the composition may really crystallise or unmix. VASP then calculated the cells in r²SCAN+rVV10 at one k-point, without spin. A cell counts as relaxed if no force is over 0.15 eV/Å. A learned potential proposes how the ions follow a strain or a field, and directions in which it slides are pinned. That can leave one cell's modulus a fifth too high. The moduli are Voigt's averages, an upper bound. Neighbours are counted within 0.4 Å of the sum of their covalent radii but not across four-membered rings, and their means are over the atoms. The mean bond length averages each kind of bond's median. The formation energy is from the elements' crystals and molecules, whose runs had their own cutoff and k-meshes, with no correction. The electrons' responses are plain r²SCAN's. The spectrum is of independent electrons on a finer mesh, with the empty bands raised by HSE06's shift. Tauc's line is fitted where α is 100,000 to 400,000 per cm. The index is at 1550 nm, from that spectrum alone. The index leaves out the defects' absorption, below the Tauc gap or under 0.25 eV in r²SCAN. A nearly gapless cell's index can be a fifth from the others'.", "check_against_measurements": {"summary": "Against measurements on chalcogenide films and glasses, this method's mean error, and its root-mean-square error in a change, were: density 3% low and 4% (32 cases, and 1 with no value); Young's modulus 14% low and 20% (32 cases); index 7% high and 11% (18 cases); dielectric constant κ 4% high and 24% (8 cases, and 2 with no value); Tauc gap 22% low and 29% (27 cases). Over amorphous materials of all sorts, they were 1% high and 2% for 50 bond lengths, and 1% high and 13% for 53 coordination numbers. Between like materials the Tauc gap did no better than predicting no change. There were too few cases to judge dielectric constant κ. No formation energy or thermal conductivity was compared.", "properties": {"density": {"bar": "met", "least_change_taken_as_resolved": "10%"}, "Young's modulus": {"bar": "missed, with an error in a change of 20%, against a bar of 13% and 44% for predicting no change", "least_change_taken_as_resolved": "22%"}, "refractive index": {"bar": "missed, with an error in a change of 11%, against a bar of 3.5% and 22% for predicting no change", "least_change_taken_as_resolved": "13%"}, "mean bond length": {"bar": "missed, with an error in a change of 2.7% among films, against a bar of 2% and 22% for predicting no change", "least_change_taken_as_resolved": "4%"}, "mean coordination number": {"bar": "missed, with an error in a change of 13% (15% among films), against a bar of 10% and 69% for predicting no change", "least_change_taken_as_resolved": "17%"}}, "failed": {"Tauc gap, between like materials": "an error in a change of 29%, against a bar of 9% and 24% for predicting no change"}}, "atoms_in_the_cell": {"As": 32, "S": 25, "Sb": 26, "Se": 18}, "density_g_per_cm3": 4.567, "youngs_modulus_gpa": 21.627, "mean_coordination": 2.634, "mean_bond_length_angstrom": 2.522, "formation_energy_ev_per_atom": -0.07, "bulk_modulus_gpa": 16.474, "shear_modulus_gpa": 8.44, "failures": [], "structure_from_the_learned_potential": {"cubic_cell_side_angstrom": 14.077, "positions_angstrom": {"As": [[8.694, 10.887, 5.198], [11.149, 6.595, 6.289], [13.558, 8.792, 8.417], [1.977, 2.009, 0.2], [3.658, 1.147, 12.68], [4.836, 3.638, 1.125], [2.886, 9.815, 8.658], [5.184, 11.114, 1.797], [0.105, 2.71, 11.018], [6.979, 2.796, 12.45], [10.149, 9.65, 3.606], [1.493, 7.28, 6.101], [6.008, 6.148, 13.08], [9.012, 7.757, 0.481], [4.289, 9.427, 4.657], [7.92, 5.641, 11.493], [13.628, 5.284, 8.78], [2.794, 4.374, 13.985], [6.38, 5.552, 1.316], [3.161, 12.945, 13.602], [3.115, 9.936, 1.074], [5.64, 1.534, 0.018], [9.811, 5.431, 3.333], [1.973, 1.563, 9.842], [11.765, 8.768, 5.223], [0.211, 1.026, 8.138], [2.68, 8.5, 3.028], [10.415, 0.767, 12.335], [11.779, 7.031, 8.656], [1.302, 7.082, 8.57], [1.513, 5.473, 1.77], [3.963, 7.554, 6.174]], "S": [[0.66, 10.044, 5.797], [9.867, 5.82, 13.904], [1.252, 6.187, 11.782], [13.796, 4.073, 6.904], [3.874, 0.567, 2.642], [11.0, 12.413, 9.83], [8.873, 9.901, 8.421], [10.845, 2.99, 12.564], [5.906, 11.586, 7.036], [12.751, 1.403, 9.808], [8.917, 6.683, 6.65], [2.468, 11.936, 3.509], [13.533, 9.693, 10.536], [8.637, 11.356, 12.687], [4.668, 6.863, 10.091], [10.843, 8.988, 0.302], [10.302, 12.293, 6.049], [13.075, 7.783, 3.702], [6.756, 9.587, 1.503], [12.72, 1.147, 5.204], [2.683, 3.543, 9.06], [11.179, 2.408, 2.432], [2.47, 11.795, 11.744], [10.018, 3.124, 6.078], [3.918, 8.299, 13.771]], "Sb": [[11.086, 10.854, 7.92], [8.052, 0.824, 11.056], [11.876, 0.17, 3.128], [7.642, 12.006, 8.772], [8.232, 4.686, 5.317], [12.009, 3.513, 4.52], [9.811, 12.022, 0.68], [4.106, 2.942, 7.119], [3.844, 12.108, 9.67], [2.84, 11.111, 6.15], [5.287, 8.644, 8.526], [10.68, 10.085, 12.088], [8.354, 7.683, 3.156], [4.7, 2.626, 3.64], [2.082, 4.643, 5.748], [8.89, 0.861, 4.807], [6.872, 8.726, 13.064], [8.706, 4.101, 1.267], [1.686, 0.126, 3.818], [5.568, 13.473, 5.478], [6.302, 5.102, 9.399], [13.399, 12.289, 10.558], [0.425, 9.947, 3.333], [10.193, 4.294, 10.623], [13.228, 6.663, 12.992], [2.037, 8.545, 12.103]], "Se": [[12.101, 11.875, 13.466], [13.449, 4.924, 0.835], [7.805, 12.571, 3.703], [9.299, 0.49, 0.368], [3.381, 0.509, 6.907], [0.012, 13.815, 1.847], [5.457, 12.264, 13.737], [1.353, 3.639, 3.402], [8.549, 7.825, 10.876], [0.046, 1.356, 13.001], [0.375, 12.645, 8.199], [5.243, 3.189, 10.817], [4.531, 5.755, 4.726], [0.275, 8.759, 14.034], [7.27, 2.084, 3.11], [6.043, 10.813, 10.487], [8.875, 2.546, 9.288], [7.205, 0.956, 6.774]]}}, "structure_relaxed_by_dft": {"cubic_cell_side_angstrom": 14.146, "positions_angstrom": {"As": [[8.833, 10.96, 5.189], [11.26, 6.592, 6.292], [13.776, 8.726, 8.342], [2.025, 2.022, 0.161], [3.711, 1.044, 12.786], [4.617, 3.621, 1.239], [2.854, 9.943, 8.691], [5.219, 10.995, 1.912], [0.218, 3.204, 11.154], [6.858, 2.876, 12.508], [10.231, 9.627, 3.598], [1.455, 7.06, 6.011], [6.035, 6.168, 13.158], [9.063, 7.711, 0.452], [4.192, 9.369, 4.718], [7.961, 5.629, 11.547], [13.721, 5.332, 8.956], [2.823, 4.342, 13.778], [6.247, 5.51, 1.322], [3.216, 12.972, 13.818], [3.139, 9.831, 1.119], [5.634, 1.625, 0.091], [9.827, 5.423, 3.341], [1.948, 2.202, 9.535], [11.839, 8.811, 5.264], [14.063, 1.835, 8.085], [2.558, 8.494, 3.119], [10.193, 0.649, 12.378], [11.913, 7.04, 8.652], [1.412, 6.938, 8.516], [1.449, 5.554, 1.377], [3.873, 7.519, 6.284]], "S": [[0.494, 10.521, 5.768], [9.879, 5.727, 14.016], [1.266, 6.319, 11.694], [13.69, 3.952, 7.162], [3.87, 0.713, 3.183], [11.476, 12.704, 9.558], [9.148, 10.002, 8.502], [10.603, 2.884, 12.721], [6.093, 11.329, 7.004], [12.801, 2.013, 9.959], [9.047, 6.67, 6.751], [2.514, 11.962, 3.358], [13.661, 9.571, 10.466], [8.717, 11.315, 12.69], [4.719, 7.162, 10.399], [10.911, 8.932, 0.311], [10.52, 12.347, 5.927], [13.161, 7.893, 3.747], [6.889, 9.611, 1.49], [12.669, 1.102, 5.189], [2.989, 3.876, 8.43], [11.174, 2.412, 2.383], [2.42, 11.734, 12.059], [10.005, 3.051, 6.062], [3.89, 8.126, 13.954]], "Sb": [[11.322, 10.966, 7.846], [7.827, 0.831, 11.097], [11.956, 0.156, 3.038], [7.654, 11.945, 8.841], [8.293, 4.708, 5.388], [11.995, 3.44, 4.483], [9.747, 11.974, 0.72], [5.013, 2.501, 7.38], [3.399, 12.345, 9.821], [2.829, 11.153, 6.195], [5.32, 8.884, 8.716], [10.822, 10.121, 12.218], [8.405, 7.701, 3.151], [4.726, 2.78, 4.309], [2.207, 4.514, 5.449], [8.885, 0.747, 4.692], [6.911, 8.725, 13.074], [8.599, 4.118, 1.325], [1.655, 14.129, 4.024], [5.506, 13.273, 5.581], [6.16, 5.296, 9.565], [13.663, 12.136, 10.678], [0.436, 10.146, 3.338], [10.168, 4.136, 10.693], [13.248, 6.807, 12.804], [2.153, 8.595, 12.143]], "Se": [[12.073, 11.979, 13.636], [13.405, 5.039, 0.53], [7.842, 12.564, 3.644], [9.176, 0.352, 0.403], [3.659, 0.304, 7.202], [0.113, 14.117, 1.89], [5.488, 12.249, 13.969], [1.191, 3.858, 3.088], [8.629, 7.827, 10.984], [0.276, 1.408, 12.774], [0.96, 12.918, 8.729], [5.081, 3.345, 10.93], [4.507, 5.715, 4.763], [0.252, 8.856, 13.926], [7.134, 2.187, 3.326], [6.074, 10.738, 10.529], [8.801, 2.444, 9.317], [7.341, 0.623, 6.787]]}}, "run_times": ["melt and quench on a learned NEP in LAMMPS, and an anneal on PET-MAD-S 1.6, 6 runs (99 to 101 atoms): 1,180 to 1,741 s each on 4 vCPUs (AMD EPYC).", "r²SCAN+rVV10 relaxation in VASP, 6 runs (99 to 101 atoms): 546 to 2,107 s each on 16 vCPUs (AMD EPYC).", "r²SCAN response to a field in VASP, 3 runs (99 to 101 atoms): 2,038 to 9,328 s each on 16 vCPUs (AMD EPYC, Intel Xeon).", "r²SCAN+rVV10 force constants in VASP, with no result: 247 s on 16 vCPUs (AMD EPYC).", "r²SCAN+rVV10 elastic constants in VASP, with no result: 228 s on 16 vCPUs (AMD EPYC).", "HSE06 levels in VASP, 4 runs (99 to 101 atoms): 142 to 198 s each on 16 vCPUs (AMD EPYC).", "r²SCAN optical spectrum in VASP, 4 runs (99 to 101 atoms): 413 to 1,101 s each on 16 vCPUs (AMD EPYC, Intel Xeon).", "r²SCAN+rVV10 elastic constants in VASP, 5 runs (99 to 101 atoms): 720 to 1,251 s each on 16 vCPUs (AMD EPYC, Intel Xeon).", "r²SCAN response to a field in VASP, with no result: 101 s on 16 vCPUs (AMD EPYC).", "r²SCAN+rVV10 force constants in VASP (101 atoms): 829 s on 16 vCPUs (AMD EPYC)."]}